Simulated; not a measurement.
{"formula": "Ba3Ti2O6", "space_group": "I4/mmm", "property": "relaxed structure and formation energy", "method": {"name": "r²SCAN+U (U = 1.4 eV on Ti)", "program": "dft", "known_error": "On oxides and halides with a U in our tests, it missed measured formation enthalpies by 0.03 eV per atom and volumes by 1% on average. Its competing phases and elements may have used any of our builds. Put on one zero, their energies agreed within 0.13 meV per atom in nine of ten, but about one magnetic run in fifty ended in another state."}, "notes": ["A learned potential took the relaxation's first steps, and DFT finished it. No distortion of lower symmetry was looked for, except any that an order of spins or orbitals brings, so the crystal may be unstable against one.", "The hull is built from a list of measured and predicted phases of these elements, in the same method. Most of those were relaxed by a learned potential and then loosely by DFT, which in a few left the potential's cell as it was.", "The energies of the metals with a U, and of O₂, F₂ and Cl₂, each have a shift that is fitted to measured formation enthalpies.", "The states at the Fermi level are averaged over about 0.1 eV.", "A label such as Ba1 counts that element's sites, in the structure's order.", "The formation energy is relative to bcc Ba, Ti's fitted energy and O₂'s fitted energy.", "Our list of phases has no other structure of this formula, so none was compared.", "r²SCAN+U can choose the wrong magnetic order, or give one to a crystal that really has none.", "A U can give moments to a compound with one d electron that really has none, as it does the metal SrVO₃, and VO₂, whose ions really pair."], "caution": "Some of these results are doubtful; see the notes after them.", "structure": {"cell": {"a": 4.019, "c": 21.571}, "sites": [["Ba", "2a", 0, 0, 0], ["Ba", "4e", 0, 0, 0.1819], ["Ti", "4e", 0, 0, 0.3992], ["O", "4e", 0, 0, 0.3107], ["O", "8g", 0, 0.5, 0.0922]], "relaxed_in": "r²SCAN+U (U = 1.4 eV on Ti)", "before_relaxation": {"source": "a calculated one from the Alexandria database", "space_group": "I4/mmm", "cell": {"a": 4.028, "c": 21.956}, "sites": [["Ba", "2a", 0, 0, 0], ["Ba", "4e", 0, 0, 0.1824], ["Ti", "4e", 0, 0, 0.3994], ["O", "4e", 0, 0, 0.3109], ["O", "8g", 0, 0.5, 0.0927]]}}, "values": {"formation_energy_eV_per_atom": -3.092, "energy_above_hull_meV_per_atom": 58, "band_gap_eV": 0.0, "states_at_fermi_level_per_eV_per_atom": 0.15, "unenhanced_sommerfeld_coefficient_mJ_per_K2_per_mol_of_atoms": 0.36, "density_g_per_cm3": 5.76, "volume_Å3_per_atom": 15.83, "magnetic_order": "ferromagnetic", "kind_of_order_is_decided_in_this_method": false, "net_moment_μB_per_formula_unit": 1.38, "dimensions_of_bonding": 3, "is_polar": false, "nearest_neighbours_Å": {"Ti–O": 1.91, "Ba–O": 2.78}, "neighbours": {"Ba1": "8 O at 2.83 Å [distorted BaO₈ cube]", "Ba2": "9 O (1 at 2.78, 4 at 2.79 and 4 at 2.85 Å)", "Ti": "5 O (1 at 1.91 and 4 at 2.02 Å) [TiO₅ square pyramid]", "O1": "1 Ti at 1.91 Å and 5 Ba (1 at 2.78 and 4 at 2.85 Å)", "O2": "2 Ti at 2.02 Å (169° apart) and 4 Ba (2 at 2.79 and 2 at 2.83 Å)"}, "shortest_distances_of_other_pairs_Å": {"Ba–Ti": 3.34, "Ba–Ba": 3.92}, "lowest_mixture_of_other_formulas": [{"formula": "Ba2TiO4", "space_group": "P2_1/c", "share_of_atoms": 0.955, "formation_energy_eV_per_atom": -3.299, "structure_is_from": "the Materials Project"}, {"formula": "Ti", "share_of_atoms": 0.045}], "energy_above_that_mixture_meV_per_atom": 58}, "notes_on_the_results": {"notes": ["Through its 8 O, Ba1 shares faces with 2 Ba, edges with 4 Ba and 8 Ti, and corners with 8 Ba. Through its 9 O, Ba2 shares faces with 5 Ba and 4 Ti, edges with 4 Ba, and corners with 8 Ba and 1 Ti. Through its 5 O, Ti shares faces with 4 Ba, edges with 4 Ba, and corners with 1 Ba and 4 Ti (Ti–O–Ti 169°).", "The lowest calculated mixture of competing phases rests on the fitted energy of Ti, with which that metal's compounds are usually off by 0.1 eV for each of its atoms, and seldom by over 0.3. Alloys and other metal-rich compounds of Ti are left out in r²SCAN+U, and one of them might lower the mixture.", "The magnetic order is undecided, since the lowest states are too close to rank with confidence.", "Occupations of the d shells' natural orbitals, out of 1 for each spin, with U = 1.4 eV on Ti: Ti, majority 0.48, 0.41, 0.25, 0.17 × 2 and minority 0.27, 0.24, 0.15 × 2, 0.13.", "The electrons with a U may settle in several states, and this is the lowest that a search found in this cell.", "Its electrons could fill whole bands, but these overlap the next by at least 1.67 eV.", "The crystal comes out as a metal with its U, which suits insulators: a U favours moments, and an order of charges or orbitals that would open a gap can be missed."]}, "run_times": {"relaxation_and_ground_state": ["The learned potential PET-MAD, first guess at the structure, which DFT may not use (11 atoms): 22 s on 4 vCPUs (AMD EPYC).", "r²SCAN+U single point, 16 runs: from 4 s (11 atoms, 49 k-points, spin-polarised, light settings) to 23 s (22 atoms, 50 k-points, spin-polarised, light settings) on 4 vCPUs (AMD EPYC), summing to 3.2 min.", "r²SCAN+U single point, 6 runs (spin-polarised): from 11 s (11 atoms, 576 k-points) to 26 s (11 atoms, 675 k-points) on 16 vCPUs (AMD EPYC), summing to 89 s.", "r²SCAN+U search for the lowest filling of the orbitals, 2 runs (11 atoms, 25 k-points, spin-polarised, light settings): 5 to 70 s each on 4 vCPUs (AMD EPYC).", "r²SCAN+U relaxation, 6 runs (11 atoms): from 9 s (243 k-points, 6 steps) to 50 s (243 k-points, spin-polarised, 11 steps) on 16 vCPUs (AMD EPYC), summing to 2.5 min.", "r²SCAN+U single point with band energies (11 atoms, 576 k-points, bands at 119 k-points, spin-polarised): 18 s on 16 vCPUs (AMD EPYC).", "Together these used 89 vCPU-minutes."]}}